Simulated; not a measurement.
{"material": "amorphous Sn₀.₆Hf₀.₄O₂ on 4H-SiC", "family": "amorphous insulators on GaN and silicon carbide", "design": {"channel": "4H-SiC", "host": "Sn", "guest": "Hf", "share": 0.4, "nitrogen": 0}, "what": "one cell of amorphous Sn₀.₆Hf₀.₄O₂", "formula": "Hf14Sn21O70", "method": "Quenched from the melt with the learned potential PET-MAD, which also gave the vibrations, and relaxed with its cell in r²SCAN (our DFT code). The gap with vibrations is from one snapshot, so its difference from the gap at rest is noisy. A gap is at Γ. It passes over one filled level for every 20 anions, and up to as many empty ones that are spread over fewer than ten atoms. The optical permittivity is from r²SCAN in VASP.", "check_against_measurements": {"summary": "Barriers for holes were compared with 18 photoemission values from three groups, mostly of simple oxides on GaN. A change of insulator within one group's values was 0.63 eV off, against 1.03 eV for predicting no change, but among the metal oxides alone it was hardly better than predicting no change. Barriers for electrons failed the same check (1.6 eV off, no better than no change), and oxynitrides, the interface's own dipole and the other properties are unchecked.", "properties": {"barrier for holes": {"bar": "missed, with an error in a change of 0.63 eV, where 0.5 was allowed and predicting no change gives 1.03", "least_change_taken_as_resolved": "0.65 eV"}}, "failed": {"barrier for electrons": "an error in a change of 1.63 eV, against a bar of 0.50 and 1.60 for predicting no change"}}, "known_limit": "Against 12 measured cases on GaN and SiC, ten of this method's conduction edges were within about 0.8 eV, as often high as low. MgO's was about 3 eV too low, and that of an oxide of Al and Ti 1.5 eV too high. So a change in the barrier for electrons between insulators was no better than predicting none.", "caveats": ["By our own rule, a cell is partly crystallised if its cations' strongest Bragg peak is over half a perfect crystal's. Glassy ones have 0.15 to 0.4 of it, and some lie between.", "The hybrid's gaps of these glasses can miss those of real films by about 2 eV either way. Silica's is 9.9 eV against a measured 8.9 (Afanas'ev and Stesmans, 2000), and MgO's barriers on GaN are 2.3 eV for holes and 0.1 for electrons, against a measured 1.2 and 2.8 (Supardan and colleagues, 2019)."], "quench_ps": 13.8, "partly_crystallised": false, "density_g_cm3": 6.919, "optical_permittivity_zz": 3.8, "gap_ev": {"r2scan": 2.507, "hse06": 3.542, "dielectric_dependent_pbe0": 4.408, "dielectric_dependent_pbe0_with_vibrations": 4.307}, "cations": {"Hf": {"anions_around": 6.714, "median_bond_angstrom": 2.12}, "Sn": {"anions_around": 5.429, "median_bond_angstrom": 2.05}}, "largest_force_left_ev_angstrom": 0.022, "structure_from_learned_potential": {"lattice_angstrom": [[11.365, 0.0, 0.0], [0.0, 11.365, 0.0], [0.0, 0.0, 11.365]], "sites_fractional": [["O", 0.5691, 0.8728, 0.9135], ["Hf", 0.5852, 0.978, 0.0703], ["Sn", 0.2411, 0.6233, 0.5258], ["O", 0.6342, 0.8155, 0.3376], ["Hf", 0.2177, 0.3467, 0.7855], ["O", 0.1624, 0.4825, 0.6352], ["O", 0.0777, 0.179, 0.223], ["Hf", 0.4764, 0.7664, 0.2558], ["O", 0.9336, 0.3024, 0.5434], ["O", 0.265, 0.5544, 0.3676], ["Sn", 0.8666, 0.9397, 0.6361], ["O", 0.3625, 0.5821, 0.9753], ["O", 0.4125, 0.0582, 0.4308], ["Sn", 0.7793, 0.6912, 0.525], ["O", 0.4319, 0.0009, 0.7538], ["O", 0.4087, 0.5763, 0.549], ["O", 0.2773, 0.2509, 0.9322], ["O", 0.7081, 0.6689, 0.6891], ["O", 0.9794, 0.949, 0.0199], ["Sn", 0.0152, 0.7635, 0.4012], ["O", 0.191, 0.947, 0.2615], ["O", 0.3405, 0.2248, 0.7076], ["Sn", 0.7616, 0.1149, 0.2485], ["O", 0.9296, 0.4062, 0.7818], ["O", 0.3336, 0.154, 0.1977], ["O", 0.9874, 0.0386, 0.743], ["O", 0.5222, 0.8337, 0.6275], ["Sn", 0.0189, 0.4536, 0.5357], ["O", 0.745, 0.9543, 0.1617], ["O", 0.5982, 0.1034, 0.8678], ["O", 0.4133, 0.8339, 0.4109], ["Sn", 0.2601, 0.3899, 0.3258], ["Sn", 0.7861, 0.5141, 0.7432], ["Sn", 0.8927, 0.2738, 0.0062], ["O", 0.4211, 0.0373, 0.0036], ["O", 0.0851, 0.6732, 0.8865], ["O", 0.8641, 0.0998, 0.5669], ["O", 0.1115, 0.2419, 0.6823], ["Sn", 0.2444, 0.1684, 0.5708], ["O", 0.7343, 0.8665, 0.5284], ["Sn", 0.1981, 0.2315, 0.0948], ["O", 0.438, 0.3602, 0.2797], ["O", 0.21, 0.3882, 0.1601], ["O", 0.3153, 0.269, 0.4444], ["O", 0.7294, 0.3477, 0.9884], ["O", 0.3223, 0.79, 0.8846], ["Sn", 0.534, 0.6553, 0.6325], ["Hf", 0.5689, 0.468, 0.349], ["O", 0.0544, 0.2175, 0.9539], ["O", 0.3605, 0.7967, 0.1158], ["Sn", 0.782, 0.7956, 0.232], ["Hf", 0.3181, 0.9724, 0.1324], ["O", 0.2517, 0.7232, 0.6798], ["O", 0.6444, 0.0722, 0.3819], ["Sn", 0.9927, 0.5316, 0.9202], ["Sn", 0.486, 0.4798, 0.8812], ["O", 0.223, 0.0208, 0.8314], ["Hf", 0.4054, 0.1441, 0.8614], ["O", 0.2563, 0.9836, 0.5943], ["O", 0.6156, 0.056, 0.6013], ["Sn", 0.6021, 0.9526, 0.7556], ["Sn", 0.2983, 0.8887, 0.7396], ["O", 0.4923, 0.6469, 0.8025], ["O", 0.5869, 0.5695, 0.0014], ["O", 0.0634, 0.6088, 0.4683], ["Sn", 0.2684, 0.9454, 0.4213], ["Hf", 0.0251, 0.006, 0.1809], ["O", 0.6906, 0.4576, 0.2311], ["O", 0.5851, 0.2946, 0.4327], ["Hf", 0.7399, 0.5186, 0.0746], ["O", 0.8742, 0.1477, 0.1189], ["O", 0.9296, 0.4396, 0.0595], ["Sn", 0.0662, 0.0385, 0.903], ["Hf", 0.5674, 0.931, 0.4684], ["O", 0.6042, 0.1501, 0.1683], ["Hf", 0.2486, 0.6237, 0.8444], ["Hf", 0.7039, 0.1932, 0.5143], ["Hf", 0.4763, 0.7293, 0.9769], ["O", 0.6322, 0.4378, 0.7751], ["O", 0.3421, 0.4699, 0.7746], ["O", 0.1255, 0.0996, 0.4586], ["O", 0.77, 0.919, 0.7749], ["Hf", 0.9282, 0.2132, 0.7009], ["O", 0.8668, 0.54, 0.5854], ["O", 0.1506, 0.4603, 0.8988], ["Sn", 0.6703, 0.2639, 0.8409], ["O", 0.9466, 0.8, 0.5652], ["O", 0.7405, 0.2667, 0.6739], ["O", 0.9685, 0.8381, 0.2482], ["O", 0.8039, 0.6694, 0.1227], ["Hf", 0.475, 0.1823, 0.3075], ["O", 0.5003, 0.3013, 0.8939], ["O", 0.086, 0.3628, 0.3933], ["O", 0.1728, 0.0531, 0.0594], ["O", 0.8514, 0.6902, 0.3667], ["O", 0.5853, 0.7948, 0.1119], ["O", 0.6333, 0.5909, 0.486], ["O", 0.9182, 0.0462, 0.3235], ["Sn", 0.9948, 0.2033, 0.3856], ["O", 0.8139, 0.2406, 0.3658], ["O", 0.4925, 0.6004, 0.2694], ["O", 0.8244, 0.5821, 0.9003], ["O", 0.8385, 0.1908, 0.8587], ["O", 0.1823, 0.7919, 0.4462], ["O", 0.4767, 0.9679, 0.2167]]}, "structure_after_r2scan": {"lattice_angstrom": [[11.489, 0.063, -0.067], [0.063, 11.207, -0.01], [-0.067, -0.01, 11.393]], "sites_fractional": [["O", 0.5707, 0.8731, 0.9123], ["Hf", 0.5878, 0.9782, 0.0695], ["Sn", 0.2398, 0.6226, 0.5294], ["O", 0.6365, 0.811, 0.337], ["Hf", 0.212, 0.3477, 0.7894], ["O", 0.159, 0.4804, 0.6382], ["O", 0.0788, 0.1776, 0.2218], ["Hf", 0.4795, 0.7653, 0.255], ["O", 0.9359, 0.2996, 0.5431], ["O", 0.2657, 0.5561, 0.3711], ["Sn", 0.8641, 0.9358, 0.6403], ["O", 0.3638, 0.5838, 0.9755], ["O", 0.417, 0.059, 0.425], ["Sn", 0.7747, 0.6869, 0.5217], ["O", 0.4319, 0.001, 0.7567], ["O", 0.4064, 0.5768, 0.5536], ["O", 0.2777, 0.2525, 0.9364], ["O", 0.7061, 0.6666, 0.6855], ["O", 0.9829, 0.9464, 0.0208], ["Sn", 0.015, 0.7659, 0.4071], ["O", 0.1969, 0.9462, 0.2601], ["O", 0.3348, 0.2258, 0.7126], ["Sn", 0.766, 0.1158, 0.2473], ["O", 0.9285, 0.4051, 0.7839], ["O", 0.334, 0.155, 0.1967], ["O", 0.9845, 0.0347, 0.7451], ["O", 0.5231, 0.8347, 0.6247], ["Sn", 0.0183, 0.4534, 0.5357], ["O", 0.7475, 0.9529, 0.1623], ["O", 0.5982, 0.1052, 0.8647], ["O", 0.4151, 0.8321, 0.4085], ["Sn", 0.2587, 0.3894, 0.3285], ["Sn", 0.7855, 0.5122, 0.7427], ["Sn", 0.8933, 0.2725, 0.0019], ["O", 0.424, 0.0381, 0.0036], ["O", 0.0833, 0.6796, 0.8925], ["O", 0.8611, 0.0969, 0.5693], ["O", 0.1081, 0.2389, 0.6868], ["Sn", 0.2379, 0.1715, 0.5748], ["O", 0.7345, 0.8644, 0.5291], ["Sn", 0.1971, 0.2329, 0.0955], ["O", 0.4339, 0.3569, 0.2818], ["O", 0.2058, 0.3907, 0.1636], ["O", 0.3075, 0.2782, 0.4581], ["O", 0.7303, 0.3471, 0.9859], ["O", 0.3232, 0.7926, 0.8844], ["Sn", 0.5339, 0.6544, 0.6318], ["Hf", 0.5678, 0.4649, 0.3456], ["O", 0.0538, 0.2174, 0.9505], ["O", 0.3658, 0.7974, 0.1148], ["Sn", 0.7841, 0.7934, 0.2331], ["Hf", 0.3213, 0.9741, 0.1307], ["O", 0.2462, 0.724, 0.683], ["O", 0.6497, 0.0689, 0.3794], ["Sn", 0.9896, 0.5374, 0.9226], ["Sn", 0.4835, 0.4814, 0.8794], ["O", 0.2197, 0.0206, 0.8279], ["Hf", 0.4065, 0.1474, 0.8629], ["O", 0.2651, 0.987, 0.5918], ["O", 0.6145, 0.0576, 0.5998], ["Sn", 0.6012, 0.9525, 0.7541], ["Sn", 0.299, 0.8905, 0.7386], ["O", 0.4927, 0.6479, 0.8008], ["O", 0.5871, 0.5686, 0.9998], ["O", 0.0644, 0.6088, 0.4692], ["Sn", 0.2723, 0.946, 0.4201], ["Hf", 0.0296, 0.0016, 0.1812], ["O", 0.6885, 0.456, 0.2288], ["O", 0.587, 0.2916, 0.4265], ["Hf", 0.7386, 0.5166, 0.0742], ["O", 0.8755, 0.1489, 0.1181], ["O", 0.9276, 0.4403, 0.0576], ["Sn", 0.0673, 0.0351, 0.9032], ["Hf", 0.5686, 0.9314, 0.4661], ["O", 0.6092, 0.151, 0.165], ["Hf", 0.2446, 0.6268, 0.8488], ["Hf", 0.7056, 0.1924, 0.5135], ["Hf", 0.4782, 0.7307, 0.9758], ["O", 0.631, 0.44, 0.7745], ["O", 0.3357, 0.4709, 0.7792], ["O", 0.1247, 0.0995, 0.459], ["O", 0.767, 0.9171, 0.7759], ["Hf", 0.928, 0.2117, 0.7012], ["O", 0.8664, 0.5387, 0.5856], ["O", 0.1462, 0.4637, 0.9026], ["Sn", 0.6702, 0.2651, 0.8375], ["O", 0.9477, 0.7988, 0.5686], ["O", 0.7406, 0.2722, 0.6709], ["O", 0.9712, 0.8352, 0.2507], ["O", 0.807, 0.6669, 0.1232], ["Hf", 0.4808, 0.1773, 0.3005], ["O", 0.5012, 0.3033, 0.8929], ["O", 0.0817, 0.3658, 0.3908], ["O", 0.1744, 0.0513, 0.0581], ["O", 0.853, 0.6902, 0.3689], ["O", 0.5872, 0.7945, 0.1118], ["O", 0.6301, 0.5864, 0.4829], ["O", 0.9224, 0.0456, 0.3217], ["Sn", 0.996, 0.2047, 0.3831], ["O", 0.8152, 0.2416, 0.3655], ["O", 0.4899, 0.5971, 0.2642], ["O", 0.8233, 0.5868, 0.8971], ["O", 0.8359, 0.1887, 0.8559], ["O", 0.1816, 0.7956, 0.4509], ["O", 0.4805, 0.9717, 0.2155]]}, "run_times": ["r²SCAN and HSE06 on the channel's crystal in our DFT code (8 atoms): 8 s on 16 vCPUs (Intel Xeon).", "melt, quench and vibrations of the glass with PET-MAD, 6 runs (105 atoms): 1,326 to 1,436 s each on 4 vCPUs (Intel Xeon).", "r²SCAN relaxation of the glass in our DFT code, 6 runs (105 atoms): 171 to 917 s each on 16 vCPUs (AMD EPYC, Intel Xeon).", "levels of the glass in our DFT code, once with HSE06 and twice with dielectric-dependent PBE0, 6 runs (105 atoms): 366 to 795 s each on 16 vCPUs (AMD EPYC, Intel Xeon).", "melt and quench of the insulator on the channel with PET-MAD, 10 runs (279 atoms): 666 to 2,263 s each on 16 vCPUs (AMD EPYC, Intel Xeon).", "r²SCAN relaxation of the stack in our DFT code, 10 runs (375 atoms): 201 to 665 s each on 16 vCPUs (AMD EPYC, Intel Xeon)."]}